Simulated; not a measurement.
{"formula": "BaPdZn2Ga", "space_group": "P4/mmm", "property": "Bader charges", "method": {"name": "r²SCAN, with Bader's analysis of the density", "program": "our DFT code", "known_error": "In our tests on over 100 crystals, our DFT code's and VASP's mean charges of an element differed by 0.01 e in the median, and by about 0.3 e at most, in perchlorates, where our DFT code's match a calculation with all the electrons."}, "notes": ["A Bader charge is not an oxidation state: in a salt it's usually smaller, and in an alloy it also counts how the atoms share the space.", "Our own script averages the atoms' charges, and gives any maximum of the density on a bond between two like atoms of a non-metal or metalloid to those atoms.", "Electrons between the atoms, as in an electride, count as an atom's unless the density has a maximum there."], "caution": "The crystal's structure or ground state is in some doubt; see the notes after the results.", "structure": {"cell": {"a": 4.912, "c": 4.826}, "sites": [["Ba", "1a", 0, 0, 0], ["Pd", "1d", 0.5, 0.5, 0.5], ["Zn", "2e", 0, 0.5, 0.5], ["Ga", "1c", 0.5, 0.5, 0]], "relaxed_in": "r²SCAN", "starting_structure": "a calculated one from the Alexandria database"}, "values": {"mean_charges_e": {"Ba": 1.13, "Pd": -1.03, "Zn": -0.01, "Ga": -0.07}, "mean_basin_volumes_Å3": {"Ba": 28.6, "Pd": 22.4, "Zn": 21.1, "Ga": 23.3}}, "ground_state": {"method": "r²SCAN", "program": "our DFT code", "energy_above_hull_meV_per_atom": 121, "magnetic_order": "ferromagnetic", "kind_of_order_is_decided_in_this_method": false}, "notes_on_the_results": {"notes": ["The remaining notes are on the crystal's structure and ground state.", "The magnetic order is undecided, since the lowest states are too close to rank with confidence. DFT often gives a metal weak moments that the real one lacks, so this one's may not be real."]}, "run_times": {"this_property": ["Our DFT code, r²SCAN single point with Bader charges (5 atoms, 686 k-points, spin-polarised): 76 s on 4 vCPUs (Intel Xeon)."]}}